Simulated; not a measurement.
{"formula": "Cs2Ag2TiSe4", "space_group": "C222", "property": "refractive index and optical absorption", "method": {"name": "r²SCAN+rVV10 by independent particles, moved to HSE06's gap, without excitons, local fields, phonons or spin–orbit coupling", "program": "dft", "known_error": "In our tests on 54 crystals with direct gaps over 1.2 eV, it missed the refractive index measured below the gap by 3% on average, while Abbe numbers were about a quarter too high, and absorption near the edge was often only half the measured."}, "notes": ["The onsets share the error of HSE06's gap. In our tests on nine compounds of Cu with an early transition metal, HSE06 was usually too wide, by 0.3 eV on average, and in two such oxides of Ag it was within 0.25.", "Coordinates of k are in the reciprocal axes of the conventional cell.", "The remaining notes are on the crystal's structure and ground state.", "r²SCAN+rVV10 puts Cu's and Ag's filled d levels too high, so such a compound's gap is typically 0.6 to 1.1 eV too narrow, and can close."], "structure": {"cell": {"a": 6.208, "b": 14.115, "c": 6.177}, "sites": [["Cs", "4k", 0.25, 0.25, 0.2724], ["Ag", "2a", 0, 0, 0], ["Ag", "2c", 0.5, 0, 0.5], ["Ti", "2b", 0, 0.5, 0], ["Se", "8l", 0.2221, 0.3968, 0.7797]], "relaxed_in": "r²SCAN+rVV10", "starting_structure": "a calculated one, made by putting other elements into a structure from the Materials Project or the Crystallography Open Database and relaxing it with the learned potential PET-OMat"}, "values": {"refractive_index_at_long_wavelengths": 2.33, "electronic_permittivity": 5.42, "refractive_index_at_589_nm": 2.53, "refractive_index_at_589_nm_by_polarisation": {"along a": 2.57, "along b": 2.49, "along c": 2.54}, "birefringence_at_long_wavelengths": 0.062, "birefringence_at_589_nm": 0.081, "abbe_number": null, "onset_of_direct_absorption_at_1_per_μm_eV": 2.71, "onset_above_band_gap_eV": 0.59, "onset_of_direct_absorption_at_10_per_μm_eV": 3.02, "direct_absorption_at_589_nm_per_μm": 0, "efficiency_of_an_ideal_solar_cell_0.5_μm_thick_by_direct_absorption_percent": 6.5}, "ground_state": {"method": "r²SCAN+rVV10", "program": "dft", "energy_above_hull_meV_per_atom": 0, "magnetic_order": "none"}, "notes_on_the_results": {"notes": ["Every transition is moved up by 0.69 eV, which makes the least direct gap 2.67 eV, as in HSE06. The band gap in HSE06 is 2.12 eV, and without phonons nothing is absorbed between the two.", "The transition across r²SCAN+rVV10's least direct gap, at the zone-boundary point k = (0, 0, 0.5), is weak: its Kane energy 2|p|²/m is 0.11 eV, as a mean over polarisations (0.33 along a, 0.00 along b and 0.00 along c). The first transition at that point whose mean Kane energy is 1 eV or more lies 2.50 eV higher.", "Some polarisation reaches 1 per μm at 2.70 eV, and at 2.99 eV all of them do, a spread of 0.29 eV. By axis, it is first reached at 2.71 eV along a, 2.70 eV along b and 2.99 eV along c.", "Up to 10 eV, the mean ε₂, smoothed by 0.1 eV, has peaks of 5.8 at 3.5 eV, 6.4 at 4.9 eV and 5.0 at 7.2 eV.", "The mean index rises by 0.2378 from 656 to 486 nm, for an Abbe number of 6.4, which doesn't count, since the crystal absorbs at or near those wavelengths.", "Sunlight (AM1.5G) offers 12.1 mA/cm² above the band gap of 2.12 eV, of which a film 500 nm thick on a mirror, with no reflection at its front, absorbs 4.0 by direct transitions. With only the radiative loss of a perfect absorber with that gap, a film's efficiency would be 6.5%. With so indirect a gap a real film also absorbs with a phonon's help, as silicon does, and could be far more efficient."]}, "run_times": {"this_property": ["HSE06 single point with band energies (9 atoms, 36 k-points, bands at 6 k-points): 22 s on 16 vCPUs (AMD EPYC).", "r²SCAN+rVV10 single point with independent-particle optics (9 atoms, 64 k-points, 32-point k-mesh for the optics, 119 bands, k·p interpolation between the k-points): 93 s on 4 vCPUs (Intel Xeon).", "r²SCAN+rVV10 single point with independent-particle optics (9 atoms, 64 k-points, 1 k-point for the optics, 23 empty bands): 55 s on 4 vCPUs (Intel Xeon).", "Together these used 16 vCPU-minutes."]}}